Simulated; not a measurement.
{"formula": "ZrNi3Si2", "space_group": "P6/mmm", "property": "optical response and colour of a metal", "method": {"name": "r²SCAN", "program": "dft", "known_error": "In our tests on 21 metals, its reflectance near 633 nm missed the measured one by 4 percentage points in the median, but by 19 to 28 in copper, TiN and AuAl₂, and in an earlier test by 38 in VN."}, "notes": ["The spectrum is that of independent particles, without local fields or spin–orbit coupling. The free electrons' damping isn't calculated, but taken as 0.1 eV. The transitions between bands are smeared by 0.1 eV, and their lifetimes, which would smooth peaks and dips, are left out.", "A reflectance is a flat surface's at normal incidence, and the colour is that of its mirror reflection in daylight. They and ε are means over polarisations. The film is free-standing and has that mean ε, and the sunlight is AM1.5G. The sphere is far smaller than the wavelength, and a value for a range is a mean over photon energy.", "These are the figures of the magnetic order that is given, and can change much with that order. The plasma energy and colour can be far off if the moments are false.", "The lowest plasmon is taken as the first energy at which ε₁ rises through zero with an ε₂ under 2, or under 5 if that zero is sharp. The strongest peak of energy loss can lie far higher. Over 8 eV ε₁ often grazes zero, so the plasmon can be many eV wide, and another zero could have counted. Its energy hasn't been tested against measurement.", "The remaining notes are on the crystal's structure and ground state.", "r²SCAN can give a metal moments that are too large, or that the real one lacks, and can choose the wrong order."], "caution": "The crystal's structure or ground state is in some doubt; see the notes after the results.", "structure": {"cell": {"a": 4.969, "c": 3.617}, "sites": [["Zr", "1a", 0, 0, 0], ["Ni", "3g", 0.5, 0, 0.5], ["Si", "2c", "1/3", "2/3", 0]], "relaxed_in": "r²SCAN", "starting_structure": "a calculated one from the Alexandria database"}, "values": {"unscreened_plasma_energy_of_free_electrons_eV": 4.03, "least_unscreened_plasma_energy_over_polarisations_eV": 2.93, "polarisation_of_plasmon_and_onset": "along c", "lowest_plasmon_eV": 19.42, "interband_onset_eV": null, "reflectance_percent": {"450 nm": 44, "550 nm": 44, "633 nm": 46, "650 nm": 48}, "permittivity_at_633_nm": {"ε1": 2.0, "ε2": 15}, "interband_ε2": {"0.5 eV": 34, "0.75 eV": 31, "1 eV": 26, "1.25 eV": 24, "1.5 eV": 19, "2 eV": 14, "3 eV": 12, "5 eV": 8.9}, "colour_CIELAB": {"L*": 72, "a*": 0, "b*": 0, "C*": 0}, "sunlight_absorbed_by_an_opaque_piece_percent": 48, "daylight_through_a_10_nm_film_percent": 30, "width_of_hyperbolic_range_eV": 0.0, "absorption_of_a_small_sphere_in_water_um2_per_um3": {"400 to 700 nm": 15, "700 to 1350 nm": 5.8}, "mean_interband_ε2_from_800_to_2500_nm": 27}, "ground_state": {"method": "r²SCAN", "program": "dft", "energy_above_hull_meV_per_atom": 76, "magnetic_order": "ferromagnetic"}, "notes_on_the_results": {"notes": ["The free electrons' plasma energy is 4.03 eV (2.9 across c and 5.6 along c). The plasmon is given for light polarised along c, where the crystal conducts best. That polarisation's ε₁ first rises through zero at 1.87 eV, but with an ε₂ of 17 that is too damped to count as a plasmon. The lowest zero that is sharp, or has little loss, is the plasmon at 19.42 eV.", "Up to 8 eV, the mean ε₂ of the transitions between bands has a local peak of 11 at 5.8 eV. For light polarised along c, the ε₂ of the transitions between bands is already over 1 at 0.3 eV, the lowest energy that is looked at, so no onset is given. A clear window, in which it stays under 1 just above the plasmon, is looked for only where the plasmon lies under 5 eV.", "At 633 nm, depending on the polarisation, it reflects 44% across c and 50% along c, a contrast of 6 points.", "The absorption of a small sphere of it in water has no strong, clear peak between 0.5 and 5 eV, but rises to 46 μm² per μm³ by 5 eV. The sphere's plasmon needs ε₁ near −3.5 and a small ε₂.", "From 0.54 eV to 1.87 eV, ε₁ is negative for one polarisation and positive for another, and that is the widest of several such stretches. But to count as hyperbolic it has to be larger in size than ε₂ in both, and no such range is 0.05 eV wide. Within that stretch it comes nearest at 1.04 eV, where ε is 10 + 26i across c and −18 + 30i along c.", "The remaining notes are on the crystal's structure and ground state.", "The crystal lies 76 meV per atom above another structure of this formula, one from Alexandria in space group C2/m."]}, "run_times": {"this_property": ["r²SCAN single point with independent-particle optics (6 atoms, 1,400 k-points, 85 bands, k·p interpolation between the k-points, spin-polarised): 2.9 min on 4 vCPUs (Intel Xeon)."]}}